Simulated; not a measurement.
{"formula": "AgScP2Se6", "space_group": "P-31c", "property": "point defect", "of": {"defect": "N on Se's site"}, "method": {"name": "DD-RSH-CAM supercell at one k-point, with the atoms held where r²SCAN+rVV10 left them after a search in PBEsol, and corrected for its size", "program": "VASP 6.6.1, with our DFT code for the band gap and the permittivities, and pydefect 0.10.1 for the correction", "known_error": "Four deep acceptors' levels were 0.4 to 1.2 eV deeper than measured."}, "notes": ["Charges from +3 to −1 were calculated, in a supercell of 60 atoms whose images lie 11.2 Å apart. There, at one mean-value k-point, away from Γ, VASP relaxed 16 defect structures with PBEsol, and then, with r²SCAN+rVV10, the best at each charge that the defect held. A relaxation stops, often at its first step in the second functional, once it is predicted to gain under 4 meV more in the first or 8 meV in the second, and that gain is counted. One that runs out of steps may have up to 50 meV left. The size correction (after Kumagai and Oba) uses a static permittivity of 6.2 to 14.7 by axis.", "The remaining notes are on the crystal's structure and ground state.", "r²SCAN+rVV10 puts Cu's and Ag's filled d levels too high, so such a compound's gap is typically 0.6 to 1.1 eV too narrow, and can close."], "caution": "Some of these results are doubtful; see the notes after them.", "values": {"stable_charges": null, "transition_levels": null}, "structure": {"cell": {"a": 6.465, "c": 13.42}, "sites": [["Ag", "2c", "1/3", "2/3", 0.25], ["Sc", "2a", 0, 0, 0.25], ["P", "4f", "1/3", "2/3", 0.6668], ["Se", "12i", 0.0212, 0.3308, 0.6194]], "relaxed_in": "r²SCAN+rVV10", "starting_structure": "a calculated one from the Materials Project"}, "ground_state": {"method": "r²SCAN+rVV10", "program": "our DFT code", "energy_above_hull_meV_per_atom": 0, "magnetic_order": "none"}, "notes_on_the_results": {"notes": ["VASP then ran DD-RSH-CAM on two of the defect's structures and on the perfect cell, with the atoms held. Those are the states that were stable in r²SCAN or might become so, and the hybrid hasn't tested any other charge. The valence-band top is the perfect cell's highest level, moved by r²SCAN's step from its k-point to the true top, and the gap of 2.7 eV is DD-RSH-CAM's by our DFT code. DD-RSH-CAM's share of exact exchange falls from 100% at short range to 13% at long range, which is the inverse of the crystal's electronic permittivity, and is half way between at 0.4 Å.", "Its levels in DD-RSH-CAM aren't settled, since at a charge of 0 a carrier has a wide orbital, which in so small a cell gains up to 0.2 eV too much by exchange with itself.", "Counting from the valence-band top, the study from r²SCAN+rVV10's energies, in HSE06's gap of 2.4 eV, has (0/−1) at 0.14 eV. That puts (0/−1) 2.25 eV below HSE06's conduction-band bottom.", "These further numbers aren't settled. By DD-RSH-CAM's own states, at 0 and −1, (0/−1) lies 0.43 eV above the valence-band top. The energy of so spread a hole depends on the cell. At its one k-point, the perfect crystal's highest filled level lies 0.08 eV below the valence-band top, and the hole gains up to 0.21 eV by exchange with itself."]}, "run_times": {"this_property": ["Our DFT code, r²SCAN DFPT permittivity and Born charges with their ground state (20 atoms, 48 k-points, further k-points of its own for the field's response): 80 s on 16 vCPUs (AMD EPYC).", "Our DFT code, RPA@r²SCAN dielectric matrix at one q-point with its ground state (20 atoms, 4 k-points, 2,026 empty bands, 150 eV screening cutoff): 95 s on 16 vCPUs (AMD EPYC).", "Our DFT code, DD-RSH-CAM single point (20 atoms, 32 k-points): 2.4 min on 16 vCPUs (AMD EPYC).", "Our DFT code, DD-RSH-CAM's screened stand-in single point with band energies (20 atoms, 32 k-points, bands at 3 k-points): 3.6 min on 16 vCPUs (AMD EPYC).", "Our DFT code, r²SCAN single point, 2 runs (20 atoms): 22 s (32 k-points) and 36 s (108 k-points) on 4 vCPUs (AMD EPYC).", "Our DFT code, r²SCAN single point with band energies, 3 runs (20 atoms, 32 k-points): from 12 s (bands at 40 k-points) to 18 s (bands at 45 k-points) on 16 vCPUs (AMD EPYC), summing to 43 s.", "Our DFT code, r²SCAN single point with band energies (20 atoms, 48 k-points, bands at 4 k-points): 37 s on 4 vCPUs (AMD EPYC).", "Our DFT code, HSE06 single point with band energies (20 atoms, 32 k-points, bands at 3 k-points): 3.2 min on 16 vCPUs (AMD EPYC).", "Our DFT code, r²SCAN DFPT Γ-point phonons, permittivity and Born charges with their ground state (20 atoms, 48 k-points, further k-points of its own for the field's response): 2.1 min on 16 vCPUs (AMD EPYC).", "pydefect, finite-size charge corrections, 17 runs: 2 s each on 4 vCPUs, summing to 34 s.", "Its runs, timed or not, include those on the perfect crystal, and the semilocal search for the defect's structures."]}}